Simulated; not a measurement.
{"material": "amorphous Ge₃₆As₂₈Te₂₆S₁₀", "nominal_atomic_percent": {"As": 28.0, "Ge": 36.0, "S": 10.0, "Te": 26.0}, "how_its_cells_were_made": "A learned potential (a NEP) cooled 6 melts of about 100 atoms (starting temperature 1200 K) at 0.7 K/ps, under 0.3 GPa, and another, PET-MAD, annealed them. VASP, in r²SCAN+rVV10 without spin, then relaxed each glass's atoms and volume at 0 K. The melts were cooled under a load, which was chosen to bring six trial glasses near their measured densities. So fast a quench leaves more disorder than a real glass has, and the composition may really crystallise or unmix.", "cell": "Number 6 of 6. One cell's values scatter about the glass's.", "atoms_in_the_cell": {"As": 28, "Ge": 36, "S": 10, "Te": 26}, "structure": {"method": "A learned potential's quench, last relaxed in r²SCAN+rVV10 by our DFT code.", "cubic_cell_side_angstrom": 14.061, "positions_angstrom": {"As": [[10.96, 13.64, 10.2], [1.36, 2.47, 8.87], [0.4, 5.49, 4.02], [11.32, 3.01, 4.2], [13.33, 2.67, 5.64], [11.49, 13.86, 7.85], [1.76, 2.56, 13.03], [7.14, 5.3, 0.13], [1.74, 9.56, 6.49], [6.37, 14.0, 13.69], [10.15, 4.08, 11.3], [5.05, 4.22, 9.56], [6.08, 2.52, 8.14], [4.83, 1.52, 0.74], [4.85, 2.23, 10.97], [4.65, 5.53, 13.85], [10.48, 6.14, 4.86], [2.83, 3.98, 6.14], [8.02, 12.64, 8.79], [13.19, 3.15, 9.69], [8.82, 0.76, 9.81], [6.07, 12.25, 10.27], [13.24, 0.33, 4.84], [1.9, 6.5, 9.59], [1.51, 0.05, 4.15], [2.58, 0.57, 0.21], [13.51, 2.34, 1.34], [11.99, 1.03, 2.8]], "Ge": [[6.26, 12.98, 6.52], [2.98, 8.17, 8.19], [6.53, 11.33, 3.27], [5.15, 10.43, 13.98], [13.57, 12.51, 8.68], [7.27, 2.02, 4.62], [12.81, 4.27, 2.69], [4.83, 5.31, 5.64], [13.64, 6.95, 13.91], [5.33, 10.52, 8.54], [2.63, 10.36, 2.62], [12.04, 4.08, 13.04], [7.99, 7.13, 12.7], [8.1, 1.0, 12.21], [7.48, 10.44, 11.11], [9.36, 8.79, 13.97], [1.18, 11.33, 12.58], [2.46, 1.59, 10.89], [9.94, 9.11, 2.4], [3.67, 5.24, 2.15], [11.76, 10.86, 11.81], [11.85, 7.66, 10.88], [13.69, 8.27, 6.61], [12.33, 11.33, 4.37], [9.65, 6.43, 10.93], [12.75, 7.13, 4.64], [3.98, 1.83, 6.89], [1.64, 1.68, 2.23], [10.78, 5.69, 7.41], [2.78, 4.46, 8.57], [8.1, 0.64, 1.26], [2.98, 13.74, 8.19], [8.34, 13.03, 3.07], [4.15, 3.21, 13.14], [12.06, 2.2, 7.71], [1.66, 6.73, 2.17]], "S": [[0.99, 13.39, 7.15], [11.44, 8.78, 13.05], [6.68, 10.93, 5.44], [13.11, 5.89, 11.84], [3.23, 3.13, 2.99], [1.15, 5.34, 0.35], [3.51, 9.72, 9.73], [4.1, 12.01, 7.08], [5.46, 5.7, 3.51], [10.17, 3.43, 7.6]], "Te": [[9.38, 10.29, 9.29], [0.04, 9.6, 10.94], [7.17, 4.09, 6.3], [10.39, 11.74, 2.14], [13.54, 6.25, 8.32], [5.03, 0.68, 4.68], [2.53, 9.29, 0.19], [8.51, 6.59, 8.57], [0.59, 12.09, 2.75], [7.79, 3.0, 2.31], [3.24, 8.64, 4.55], [9.04, 0.2, 5.3], [2.59, 13.01, 10.87], [13.11, 12.36, 13.65], [10.19, 0.87, 13.81], [8.63, 11.24, 13.33], [11.24, 5.69, 1.08], [12.64, 9.01, 2.75], [9.09, 8.34, 4.81], [5.92, 8.37, 11.74], [4.34, 12.33, 2.2], [6.38, 9.07, 1.98], [12.84, 1.1, 11.29], [5.29, 7.48, 7.1], [12.21, 10.41, 7.08], [7.72, 3.69, 12.03]]}}, "density": {"method": "The volume that VASP's r²SCAN+rVV10 gave after the learned potential's quench.", "known_error": "It was about 4% under the measured density in 32 chalcogenide glasses and films.", "g_per_cm3": 4.99}, "thermal_conductivity": {"method": "Calculated by the harmonic theory of Allen and Feldman, in r²SCAN+rVV10 without spin, by our plane-wave PAW DFT code. That relaxed the cell's atoms again at its volume, to 0.003 eV/Å, and found its force constants by perturbation theory, at 300 eV and Γ. They were interpolated to 4×4×4 wavevectors. The long-ranged forces of the Born charges are left out in this cell, where the filled and empty levels at that k-point, which may be a defect's, lie within 0.5 eV, and the levels there are smeared by 0.05 eV. A mode's diffusivity sums its couplings to the others by the heat flux, and we gave that sum's delta function a Gaussian's standard deviation of 0.43 meV, which is four spacings of the lower half of the modes. The modes have Bose–Einstein statistics, and the structure is frozen at every temperature. Anharmonicity, the long free paths of sound waves, any electrons' heat and a film's interfaces are left out.", "known_error": "It usually reads low, and it failed its check on changes. For about 35 chalcogenide glasses and films at room temperature, it gave a median of about 0.75 of the measured value, and 0.6 to 1.15 for eight in ten. Most bulk selenides read about 0.7, as did Ge₂Sb₂Te₅, the best-measured film, while one laboratory's films and two Te-rich glasses mostly read high. It followed the changes among bulk Ge–Ga–Se glasses, but among like tellurides it did worse than assuming none. Other temperatures are unchecked, and many such glasses soften or crystallise below 600 K.", "at_300_k_w_per_m_k": 0.17, "along_x_y_and_z_at_300_k_w_per_m_k": [0.166, 0.159, 0.185], "by_temperature_w_per_m_k": {"100 K": 0.154, "150 K": 0.164, "200 K": 0.167, "250 K": 0.169, "300 K": 0.17, "400 K": 0.171, "500 K": 0.172, "600 K": 0.172}}, "run_times": ["r²SCAN+rVV10 relaxation, perturbation theory and Allen–Feldman sums in our DFT code (100 atoms): 651 s on 16 vCPUs (AMD EPYC)."]}